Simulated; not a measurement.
{"formula": "Zn3(PO4)2", "space_group": "P2_1/c", "property": "shifts of the vibrations at Γ with pressure", "method": {"name": "harmonic modes at Γ, from force constants by perturbation theory in r²SCAN, in cells with 2% less and more volume, with the shape and atoms relaxed", "program": "The DFT code, with our own scripts for the modes and their slopes", "known_error": "In our tests on 14 insulators without moments, half of 62 measured slopes, all under 10 cm⁻¹ per GPa, were met within 0.4, and nine in ten within 1.1."}, "notes": ["A Grüneisen parameter is −d ln ν/d ln V, and a slope is that times the frequency over the bulk modulus, both at zero pressure and 0 K.", "In our tests, two codes' Grüneisen parameters differed by up to 0.15 for lines above 170 cm⁻¹, and mostly by up to 0.4 for those from 90 to 150, and none under 90 was compared. For a line near 90 cm⁻¹ that pressure softens fast, they were −5.9 and −4.4.", "Polar modes are taken at their transverse frequencies.", "The cell's angles change too, so the axes' changes needn't add up to the volume's.", "The remaining notes are on the crystal's structure and ground state.", "The gap in r²SCAN is typically 20 to 30% too narrow, by our tests."], "values": {"highest_mode_slope_cm-1_per_GPa": 5.5, "highest_mode_gruneisen_parameter": 0.36, "least_gruneisen_parameter_of_modes_from_50_cm-1": -0.9, "modes": [{"frequency_cm-1": 68, "symmetry": "Au", "allowed_in": "infrared", "gruneisen_parameter": 1.2, "slope_cm-1_per_GPa": 1.1, "kinetic_energy_and_motion": "O 50%, Zn 38%"}, {"frequency_cm-1": 77, "symmetry": "Au", "allowed_in": "infrared", "gruneisen_parameter": 4.1, "slope_cm-1_per_GPa": 4.3, "kinetic_energy_and_motion": "Zn 83%"}, {"frequency_cm-1": 83, "symmetry": "Bg", "allowed_in": "Raman", "gruneisen_parameter": -0.9, "slope_cm-1_per_GPa": -1.1, "kinetic_energy_and_motion": "Zn 70%, O 21%"}, {"frequency_cm-1": 87, "symmetry": "Ag", "allowed_in": "Raman", "gruneisen_parameter": 0.4, "slope_cm-1_per_GPa": 0.4, "kinetic_energy_and_motion": "Zn 78%, O 15%"}, {"frequency_cm-1": 95, "symmetry": "Ag", "allowed_in": "Raman", "gruneisen_parameter": 0.0, "slope_cm-1_per_GPa": 0.0, "kinetic_energy_and_motion": "Zn 52%, O 36%"}, {"frequency_cm-1": 97, "symmetry": "Bu", "allowed_in": "infrared", "gruneisen_parameter": 2.5, "slope_cm-1_per_GPa": 3.3, "kinetic_energy_and_motion": "Zn 91%"}, {"frequency_cm-1": 106, "symmetry": "Bu", "allowed_in": "infrared", "gruneisen_parameter": 0.8, "slope_cm-1_per_GPa": 1.1, "kinetic_energy_and_motion": "Zn 67%, O 32%"}, {"frequency_cm-1": 107, "symmetry": "Bu", "allowed_in": "infrared", "gruneisen_parameter": 4.8, "slope_cm-1_per_GPa": 7.0, "kinetic_energy_and_motion": "O 50%, Zn 45%"}, {"frequency_cm-1": 116, "symmetry": "Bg", "allowed_in": "Raman", "gruneisen_parameter": 0.2, "slope_cm-1_per_GPa": 0.3, "kinetic_energy_and_motion": "Zn 60%, O 29%"}, {"frequency_cm-1": 121, "symmetry": "Au", "allowed_in": "infrared", "gruneisen_parameter": 2.6, "slope_cm-1_per_GPa": 4.3, "kinetic_energy_and_motion": "Zn 70%, O 25%"}, {"frequency_cm-1": 126, "symmetry": "Au", "allowed_in": "infrared", "gruneisen_parameter": 6.5, "slope_cm-1_per_GPa": 11.1, "kinetic_energy_and_motion": "Zn 68%, O 27%"}, {"frequency_cm-1": 132, "symmetry": "Bu", "allowed_in": "infrared", "gruneisen_parameter": 2.0, "slope_cm-1_per_GPa": 3.5, "kinetic_energy_and_motion": "O 65%, Zn 20%"}, {"frequency_cm-1": 137, "symmetry": "Ag", "allowed_in": "Raman", "gruneisen_parameter": 1.6, "slope_cm-1_per_GPa": 3.0, "kinetic_energy_and_motion": "O 63%, Zn 21%, P 16%"}, {"frequency_cm-1": 146, "symmetry": "Bg", "allowed_in": "Raman", "gruneisen_parameter": -0.6, "slope_cm-1_per_GPa": -1.2, "kinetic_energy_and_motion": "O 91%; turns PO₄ groups"}, {"frequency_cm-1": 150, "symmetry": "Ag", "allowed_in": "Raman", "gruneisen_parameter": -0.7, "slope_cm-1_per_GPa": -1.4, "kinetic_energy_and_motion": "O 71%, Zn 18%"}, {"frequency_cm-1": 153, "symmetry": "Ag", "allowed_in": "Raman", "gruneisen_parameter": 1.8, "slope_cm-1_per_GPa": 3.8, "kinetic_energy_and_motion": "O 63%, Zn 20%, P 16%"}, {"frequency_cm-1": 155, "symmetry": "Au", "allowed_in": "infrared", "gruneisen_parameter": 0.9, "slope_cm-1_per_GPa": 1.9, "kinetic_energy_and_motion": "Zn 81%"}, {"frequency_cm-1": 168, "symmetry": "Bu", "allowed_in": "infrared", "gruneisen_parameter": 2.6, "slope_cm-1_per_GPa": 6.0, "kinetic_energy_and_motion": "Zn 53%, O 44%"}, {"frequency_cm-1": 171, "symmetry": "Au", "allowed_in": "infrared", "gruneisen_parameter": 0.13, "slope_cm-1_per_GPa": 0.3, "kinetic_energy_and_motion": "O 60%, Zn 36%; turns PO₄ groups"}, {"frequency_cm-1": 192, "symmetry": "Bg", "allowed_in": "Raman", "gruneisen_parameter": 2.06, "slope_cm-1_per_GPa": 5.3, "kinetic_energy_and_motion": "O 66%, Zn 19%, P 16%"}, {"frequency_cm-1": 207, "symmetry": "Bu", "allowed_in": "infrared", "gruneisen_parameter": -0.22, "slope_cm-1_per_GPa": -0.6, "kinetic_energy_and_motion": "O 50%, Zn 45%"}, {"frequency_cm-1": 208, "symmetry": "Au", "allowed_in": "infrared", "gruneisen_parameter": 0.34, "slope_cm-1_per_GPa": 0.9, "kinetic_energy_and_motion": "Zn 46%, O 44%"}, {"frequency_cm-1": 208, "symmetry": "Bg", "allowed_in": "Raman", "gruneisen_parameter": 0.8, "slope_cm-1_per_GPa": 2.3, "kinetic_energy_and_motion": "Zn 62%, O 33%"}, {"frequency_cm-1": 223, "symmetry": "Ag", "allowed_in": "Raman", "gruneisen_parameter": 0.95, "slope_cm-1_per_GPa": 2.9, "kinetic_energy_and_motion": "O 62%, Zn 36%"}, {"frequency_cm-1": 235, "symmetry": "Bg", "allowed_in": "Raman", "gruneisen_parameter": 0.7, "slope_cm-1_per_GPa": 2.2, "kinetic_energy_and_motion": "O 67%, P 26%; shifts PO₄ groups"}, {"frequency_cm-1": 238, "symmetry": "Bu", "allowed_in": "infrared", "gruneisen_parameter": 0.99, "slope_cm-1_per_GPa": 3.2, "kinetic_energy_and_motion": "Zn 85%"}, {"frequency_cm-1": 238, "symmetry": "Au", "allowed_in": "infrared", "gruneisen_parameter": 0.65, "slope_cm-1_per_GPa": 2.1, "kinetic_energy_and_motion": "O 53%, Zn 36%"}, {"frequency_cm-1": 257, "symmetry": "Ag", "allowed_in": "Raman", "gruneisen_parameter": 1.0, "slope_cm-1_per_GPa": 3.5, "kinetic_energy_and_motion": "O 81%; turns PO₄ groups"}, {"frequency_cm-1": 268, "symmetry": "Au", "allowed_in": "infrared", "gruneisen_parameter": 1.14, "slope_cm-1_per_GPa": 4.1, "kinetic_energy_and_motion": "O 77%"}, {"frequency_cm-1": 270, "symmetry": "Bu", "allowed_in": "infrared", "gruneisen_parameter": 0.98, "slope_cm-1_per_GPa": 3.6, "kinetic_energy_and_motion": "O 62%, Zn 33%"}, {"frequency_cm-1": 280, "symmetry": "Bg", "allowed_in": "Raman", "gruneisen_parameter": 1.43, "slope_cm-1_per_GPa": 5.4, "kinetic_energy_and_motion": "O 57%, Zn 39%"}, {"frequency_cm-1": 286, "symmetry": "Ag", "allowed_in": "Raman", "gruneisen_parameter": 0.91, "slope_cm-1_per_GPa": 3.5, "kinetic_energy_and_motion": "O 63%, Zn 25%"}, {"frequency_cm-1": 304, "symmetry": "Bg", "allowed_in": "Raman", "gruneisen_parameter": 0.76, "slope_cm-1_per_GPa": 3.1, "kinetic_energy_and_motion": "O 74%, Zn 23%"}, {"frequency_cm-1": 313, "symmetry": "Bu", "allowed_in": "infrared", "gruneisen_parameter": 0.07, "slope_cm-1_per_GPa": 0.3, "kinetic_energy_and_motion": "O 73%, Zn 22%"}, {"frequency_cm-1": 317, "symmetry": "Au", "allowed_in": "infrared", "gruneisen_parameter": 0.48, "slope_cm-1_per_GPa": 2.0, "kinetic_energy_and_motion": "O 70%, Zn 25%"}, {"frequency_cm-1": 338, "symmetry": "Au", "allowed_in": "infrared", "gruneisen_parameter": 0.25, "slope_cm-1_per_GPa": 1.2, "kinetic_energy_and_motion": "O 58%, Zn 30%; stretches Zn–O"}, {"frequency_cm-1": 338, "symmetry": "Bu", "allowed_in": "infrared", "gruneisen_parameter": 0.51, "slope_cm-1_per_GPa": 2.3, "kinetic_energy_and_motion": "O 62%, P 22%, Zn 16%; stretches Zn–O"}, {"frequency_cm-1": 345, "symmetry": "Bg", "allowed_in": "Raman", "gruneisen_parameter": 0.96, "slope_cm-1_per_GPa": 4.5, "kinetic_energy_and_motion": "O 73%, P 24%; stretches Zn–O"}, {"frequency_cm-1": 351, "symmetry": "Ag", "allowed_in": "Raman", "gruneisen_parameter": 0.79, "slope_cm-1_per_GPa": 3.8, "kinetic_energy_and_motion": "O 66%, Zn 24%; stretches Zn–O"}, {"frequency_cm-1": 433, "symmetry": "Bg", "allowed_in": "Raman", "gruneisen_parameter": 0.31, "slope_cm-1_per_GPa": 1.8, "kinetic_energy_and_motion": "O 90%; bends PO₄ groups"}, {"frequency_cm-1": 439, "symmetry": "Bu", "allowed_in": "infrared", "gruneisen_parameter": 0.38, "slope_cm-1_per_GPa": 2.3, "kinetic_energy_and_motion": "O 87%; bends PO₄ groups"}, {"frequency_cm-1": 441, "symmetry": "Ag", "allowed_in": "Raman", "gruneisen_parameter": 0.54, "slope_cm-1_per_GPa": 3.2, "kinetic_energy_and_motion": "O 92%; bends PO₄ groups"}, {"frequency_cm-1": 443, "symmetry": "Au", "allowed_in": "infrared", "gruneisen_parameter": 0.43, "slope_cm-1_per_GPa": 2.6, "kinetic_energy_and_motion": "O 84%; bends PO₄ groups"}, {"frequency_cm-1": 483, "symmetry": "Ag", "allowed_in": "Raman", "gruneisen_parameter": 0.96, "slope_cm-1_per_GPa": 6.3, "kinetic_energy_and_motion": "O 95%; bends PO₄ groups"}, {"frequency_cm-1": 499, "symmetry": "Bg", "allowed_in": "Raman", "gruneisen_parameter": 0.97, "slope_cm-1_per_GPa": 6.6, "kinetic_energy_and_motion": "O 92%; bends PO₄ groups"}, {"frequency_cm-1": 503, "symmetry": "Au", "allowed_in": "infrared", "gruneisen_parameter": 0.98, "slope_cm-1_per_GPa": 6.7, "kinetic_energy_and_motion": "O 93%; bends PO₄ groups"}, {"frequency_cm-1": 512, "symmetry": "Bu", "allowed_in": "infrared", "gruneisen_parameter": 0.86, "slope_cm-1_per_GPa": 6.0, "kinetic_energy_and_motion": "O 90%; bends PO₄ groups"}, {"frequency_cm-1": 550, "symmetry": "Bu", "allowed_in": "infrared", "gruneisen_parameter": 0.23, "slope_cm-1_per_GPa": 1.7, "kinetic_energy_and_motion": "O 67%, P 31%; bends PO₄ groups"}, {"frequency_cm-1": 554, "symmetry": "Ag", "allowed_in": "Raman", "gruneisen_parameter": 0.22, "slope_cm-1_per_GPa": 1.7, "kinetic_energy_and_motion": "O 63%, P 35%; bends PO₄ groups"}, {"frequency_cm-1": 555, "symmetry": "Bg", "allowed_in": "Raman", "gruneisen_parameter": 0.3, "slope_cm-1_per_GPa": 2.3, "kinetic_energy_and_motion": "O 68%, P 31%; bends PO₄ groups"}, {"frequency_cm-1": 558, "symmetry": "Au", "allowed_in": "infrared", "gruneisen_parameter": 0.3, "slope_cm-1_per_GPa": 2.3, "kinetic_energy_and_motion": "O 70%, P 28%; bends PO₄ groups"}, {"frequency_cm-1": 583, "symmetry": "Au", "allowed_in": "infrared", "gruneisen_parameter": 0.32, "slope_cm-1_per_GPa": 2.5, "kinetic_energy_and_motion": "O 71%, P 26%; bends PO₄ groups"}, {"frequency_cm-1": 592, "symmetry": "Ag", "allowed_in": "Raman", "gruneisen_parameter": 0.41, "slope_cm-1_per_GPa": 3.3, "kinetic_energy_and_motion": "O 69%, P 30%; bends PO₄ groups"}, {"frequency_cm-1": 596, "symmetry": "Bu", "allowed_in": "infrared", "gruneisen_parameter": 0.3, "slope_cm-1_per_GPa": 2.4, "kinetic_energy_and_motion": "O 72%, P 26%; bends PO₄ groups"}, {"frequency_cm-1": 601, "symmetry": "Bg", "allowed_in": "Raman", "gruneisen_parameter": 0.41, "slope_cm-1_per_GPa": 3.3, "kinetic_energy_and_motion": "O 78%, P 19%; bends PO₄ groups"}, {"frequency_cm-1": 616, "symmetry": "Ag", "allowed_in": "Raman", "gruneisen_parameter": 0.3, "slope_cm-1_per_GPa": 2.5, "kinetic_energy_and_motion": "O 80%, P 19%; bends PO₄ groups"}, {"frequency_cm-1": 619, "symmetry": "Bu", "allowed_in": "infrared", "gruneisen_parameter": 0.38, "slope_cm-1_per_GPa": 3.1, "kinetic_energy_and_motion": "O 82%; bends PO₄ groups"}, {"frequency_cm-1": 626, "symmetry": "Bg", "allowed_in": "Raman", "gruneisen_parameter": 0.2, "slope_cm-1_per_GPa": 1.7, "kinetic_energy_and_motion": "O 83%, P 15%; bends PO₄ groups"}, {"frequency_cm-1": 635, "symmetry": "Au", "allowed_in": "infrared", "gruneisen_parameter": 0.2, "slope_cm-1_per_GPa": 1.7, "kinetic_energy_and_motion": "O 81%, P 15%; bends PO₄ groups"}, {"frequency_cm-1": 946, "symmetry": "Au", "allowed_in": "infrared", "gruneisen_parameter": 0.16, "slope_cm-1_per_GPa": 2.1, "kinetic_energy_and_motion": "O 83%, P 17%; stretches P–O"}, {"frequency_cm-1": 949, "symmetry": "Ag", "allowed_in": "Raman", "gruneisen_parameter": 0.16, "slope_cm-1_per_GPa": 2.1, "kinetic_energy_and_motion": "O 74%, P 26%; stretches P–O"}, {"frequency_cm-1": 955, "symmetry": "Bu", "allowed_in": "infrared", "gruneisen_parameter": 0.21, "slope_cm-1_per_GPa": 2.7, "kinetic_energy_and_motion": "O 86%; stretches P–O"}, {"frequency_cm-1": 966, "symmetry": "Bg", "allowed_in": "Raman", "gruneisen_parameter": 0.2, "slope_cm-1_per_GPa": 2.6, "kinetic_energy_and_motion": "O 93%; stretches P–O"}, {"frequency_cm-1": 988, "symmetry": "Au", "allowed_in": "infrared", "gruneisen_parameter": 0.55, "slope_cm-1_per_GPa": 7.3, "kinetic_energy_and_motion": "O 66%, P 34%; stretches P–O antisymmetrically"}, {"frequency_cm-1": 1008, "symmetry": "Bu", "allowed_in": "infrared", "gruneisen_parameter": 0.51, "slope_cm-1_per_GPa": 7.0, "kinetic_energy_and_motion": "O 61%, P 39%; stretches P–O antisymmetrically"}, {"frequency_cm-1": 1015, "symmetry": "Ag", "allowed_in": "Raman", "gruneisen_parameter": 0.34, "slope_cm-1_per_GPa": 4.7, "kinetic_energy_and_motion": "O 82%, P 18%; stretches P–O"}, {"frequency_cm-1": 1021, "symmetry": "Ag", "allowed_in": "Raman", "gruneisen_parameter": 0.42, "slope_cm-1_per_GPa": 5.8, "kinetic_energy_and_motion": "O 62%, P 38%; stretches P–O antisymmetrically"}, {"frequency_cm-1": 1024, "symmetry": "Bu", "allowed_in": "infrared", "gruneisen_parameter": 0.35, "slope_cm-1_per_GPa": 4.9, "kinetic_energy_and_motion": "O 67%, P 33%; stretches P–O antisymmetrically"}, {"frequency_cm-1": 1036, "symmetry": "Bg", "allowed_in": "Raman", "gruneisen_parameter": 0.46, "slope_cm-1_per_GPa": 6.4, "kinetic_energy_and_motion": "O 59%, P 41%; stretches P–O antisymmetrically"}, {"frequency_cm-1": 1036, "symmetry": "Au", "allowed_in": "infrared", "gruneisen_parameter": 0.38, "slope_cm-1_per_GPa": 5.3, "kinetic_energy_and_motion": "O 64%, P 36%; stretches P–O antisymmetrically"}, {"frequency_cm-1": 1059, "symmetry": "Bu", "allowed_in": "infrared", "gruneisen_parameter": 0.21, "slope_cm-1_per_GPa": 3.0, "kinetic_energy_and_motion": "O 64%, P 36%; stretches P–O antisymmetrically"}, {"frequency_cm-1": 1076, "symmetry": "Ag", "allowed_in": "Raman", "gruneisen_parameter": 0.35, "slope_cm-1_per_GPa": 5.1, "kinetic_energy_and_motion": "O 63%, P 37%; stretches P–O antisymmetrically"}, {"frequency_cm-1": 1079, "symmetry": "Au", "allowed_in": "infrared", "gruneisen_parameter": 0.24, "slope_cm-1_per_GPa": 3.6, "kinetic_energy_and_motion": "O 63%, P 37%; stretches P–O antisymmetrically"}, {"frequency_cm-1": 1093, "symmetry": "Bg", "allowed_in": "Raman", "gruneisen_parameter": 0.25, "slope_cm-1_per_GPa": 3.7, "kinetic_energy_and_motion": "O 63%, P 37%; stretches P–O antisymmetrically"}, {"frequency_cm-1": 1120, "symmetry": "Bg", "allowed_in": "Raman", "gruneisen_parameter": 0.36, "slope_cm-1_per_GPa": 5.5, "kinetic_energy_and_motion": "O 62%, P 38%; stretches P–O antisymmetrically"}], "bulk_modulus_GPa": 74, "percent_change_of_axes_for_1_percent_of_volume": {"a": 0.02, "b": 0.42, "c": 0.25}}, "structure": {"cell": {"a": 5.042, "b": 8.426, "c": 8.656, "beta": 119.97}, "sites": [["Zn", "2a", 0, 0, 0], ["Zn", "4e", 0.0419, 0.1386, 0.6187], ["P", "4e", 0.3367, 0.6912, 0.3046], ["O", "4e", 0.184, 0.6425, 0.7487], ["O", "4e", 0.1923, 0.5794, 0.1411], ["O", "4e", 0.2753, 0.6315, 0.4503], ["O", "4e", 0.3167, 0.1976, 0.1261]], "relaxed_in": "r²SCAN", "starting_structure": "a calculated one from the Materials Project"}, "ground_state": {"method": "r²SCAN", "program": "dft", "energy_above_hull_meV_per_atom": 0, "magnetic_order": "none"}, "notes_on_the_results": {"notes": ["A separate calculation of its harmonic spectrum, by frozen waves, found no imaginary mode at its own wavevectors."]}, "run_times": {"this_property": ["r²SCAN relaxation in a fixed cell, 9 runs (26 atoms, 144 k-points): from 25 s to 38 s (both of those: 5 steps) on 16 vCPUs (AMD EPYC), summing to 4.5 min.", "r²SCAN DFPT Γ-point phonons with their ground state, 3 runs (26 atoms, 36 k-points): 34 to 66 s each on 16 vCPUs, summing to 2.7 min.", "Together these used 1.9 vCPU-hours."]}}